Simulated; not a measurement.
{"property": "core-level binding energies and their shifts (XPS)", "surface": "bare TiN(100)", "species": "acetone (acetone), adsorbed whole. Its O is bonded to 1 Ti of the surface; 1 of its C is bonded to 1 Ti of the surface.", "structure_from": "r²SCAN+rVV10 in our DFT code relaxed it, after a search with a learned potential. It's the lowest structure found in which the adsorbate stays whole, and its reactions, which may lead lower, weren't searched for. In that functional it lies at -1.33 eV from the clean slab and the free adsorbate.", "series": ["Core levels after adsorption of aldehydes and ketones on bare TiN(100), changing the groups on the carbonyl", "Core levels after adsorption of acetone on the bare (100) faces of cubic nitrides and carbides, changing the compound", "Core levels after adsorption of acetone on the metals, nitrides and oxides that meet in selective deposition, changing the surface"], "slab": "The slab was cut from the bulk crystal, with 4 atomic layers. The lowest 2 are held at the bulk's places. Here its cell has 52 Ti, 52 N, 3 C, O and 6 H in all, on 1.16 nm², which makes 0.86 of the added species per nm².", "definition": "A binding energy is the energy that takes one electron out of that atom's core shell, with the other electrons relaxed and the nuclei held, as in the main line of an X-ray photoelectron spectrum (XPS). It counts from the Fermi level. For a shift from a gas, the clean face's work function is added. A shift is this line less the other, so that a positive one is a higher binding energy. Its initial-state part is the change in the depth of the shell's Kohn–Sham level without a hole, and its final-state part is the rest, which is negative where the hole is better screened. Satellites, multiplets and vibrations are left out.", "method": "Plane-wave PAW DFT in VASP 6.6.1, in r²SCAN, RPBE and PBEsol, all on that one structure, with a cutoff of 450 eV, real-space projectors, Gaussian smearing of 0.15 eV, a Γ-centred 3×3 mesh, and the Coulomb kernel cut off across the vacuum. The PAW files are Ti_sv, N_GW, C, O and H. Each energy is the difference of two self-consistent total energies, with and without the hole (ΔSCF). The hole is spherical and has no spin, and the rest of the core is frozen. The runs have no spin. The electron goes to the Fermi level. Our own classical correction, for a charge and its mirror image with the calculated dipole, takes out the repulsion of the hole's periodic images. Charges are Bader's, from critic2, and count the hole's own. They're only a rough guide to a shift, since a hole makes its atom's basin swell, and the border between two atoms of one element moves easily. So a species' gain of Bader electrons overstates what the hole draws from the slab, most of all where its atom is bonded to the surface. A bond here is a distance within about 0.4 Å of the sum of two covalent radii.", "scale": "The calculation gives only differences, so each functional is made to match one measured line of each element, which no shift depends on: O 1s at 539.9 eV in H2O gas (as given by Ozaki et al., 2016); C 1s at 290.84 eV in CH4 gas (as given by Wang and Chong, 2025); Ti 2p3/2 at 453.8 eV from the Fermi level in titanium (as given by the X-Ray Data Booklet); N 1s at 405.52 eV in NH3 gas (as given by Jana and Herbert, 2023).", "known_errors": "Our lab check was on faces of metals, clean and with atoms or small molecules. r²SCAN missed 19 measured shifts of the substrate's own top atoms by 0.07 eV on average, or 20% of their mean size (RPBE by 0.06 eV and PBEsol by 0.06 eV), and by 0.1 at most, and had the right sign in 15 of the 15 of 0.2 eV or more. It missed 34 binding energies by 0.20 eV on average, or 0.05% (RPBE by 0.26 eV and PBEsol by 0.27 eV), and by 0.7 at most. In a change of those from one species or surface to another it missed by 0.29 eV, or 23% of the changes' mean size. That met our own marks. It had no case like this one, with such a species on this sort of substrate, so these values' errors may be larger. The scale of Ti is set in a metallic crystal, and carries over to other materials less well. On such scales r²SCAN's binding energies of gases were off from measurements by -0.1 to +0.1 eV for Sn, -1.2 to -0.3 eV for Ti, -1.1 to -0.3 eV for Cr, +0.3 to +0.4 eV for Fe and +0.2 to +0.9 eV for Co (at most 0.3%), and no other element was tested. A distance between such a line and another element's has that error too, and shifts between like compounds should be surer. On the molecules by which we chose the PAW files, r²SCAN's shifts differed on average from those of all-electron PySCF, whose whole core relaxes, by 0.03 eV for O (2%; 8 molecules; 0.05 eV in the final-state part alone), 0.05 eV for C (1%; 10 molecules; 0.03 eV in the final-state part alone), 0.09 eV for Ti (3%; 3 molecules; 0.10 eV in the final-state part alone) and 0.04 eV for N (1%; 8 molecules; 0.02 eV in the final-state part alone). In tests on Al, Cu or Ru, a line moved by 0.02 eV on average and 0.07 at most with the holes twice as far apart, at the same coverage (6 holes, in PBEsol); by 0.01 eV on average and 0.02 at most with a finer k-mesh (6 holes, in PBEsol); by 0.04 eV on average and 0.14 at most with a cutoff of 600 eV and exact projectors (6 holes, in r²SCAN). At the top of a tall species the holes' distance moved one by 0.11 eV. No thicker slab of a metal was tested. No shift of a surface species from a free molecule was checked against measurements, and such a one also has the error of the face's vacuum level. The lines are for this coverage, and include the field of the species in the other cells. In three PBEsol tests outside metals, a quarter of the coverage moved a line by 0.14 to 0.37 eV, or 14 to 27% of the species' change to the vacuum level. A line also depends on its structure: bonds 0.02 Å shorter moved one molecule's Hf 4f by 0.22 eV.", "substrate": {"about": "Its own lines are of a hole in a supercell of 128 atoms of the bulk crystal, at the slab's calculated lattice. The scales' crystals have lattices of their own, so even a pure metal's line can differ a little from the one that sets its scale.", "binding_energy_eV": {"Ti 2p3/2": {"r²SCAN": 454.73, "RPBE": 454.75, "PBEsol": 454.76}, "N 1s": {"r²SCAN": 397.22, "RPBE": 397.22, "PBEsol": 397.43}}, "clean_face's_work_function_eV": {"r²SCAN": 2.71, "RPBE": 2.63, "PBEsol": 2.91}, "work_function_with_the_species_in_r²SCAN_eV": 3.29}, "lines": [{"line": "O 1s", "atom": "O1", "which_is": "O in acetone, bonded to C, and to Ti of the surface", "atoms_like_it_with_itself": 1, "bond_lengths_ang": {"C": [1.45], "surface Ti": [1.83]}, "height_over_the_clean_face's_outermost_heavy_atom_ang": 1.9, "binding_energy_eV": {"r²SCAN": 530.47, "RPBE": 530.44, "PBEsol": 530.56}, "shifts": [{"from": "free acetone's O bonded to C", "eV": {"r²SCAN": -4.6, "RPBE": -4.68, "PBEsol": -4.42}, "initial-state_part_in_r²SCAN_eV": -0.95, "final-state_part_in_r²SCAN_eV": -3.65}], "in_r²SCAN": {"bader_charge_without_and_with_the_hole_e": [-1.09, -0.71], "species'_gain_of_bader_electrons_with_the_hole": 0.61, "correction_for_the_hole's_images_already_included_eV": -0.02}}, {"line": "C 1s", "atom": "C2", "which_is": "C in acetone, bonded to O and 2 C, and to Ti of the surface", "atoms_like_it_with_itself": 1, "bond_lengths_ang": {"O": [1.45], "C": [1.52, 1.52], "surface Ti": [2.26]}, "height_over_the_clean_face's_outermost_heavy_atom_ang": 2.1, "binding_energy_eV": {"r²SCAN": 284.73, "RPBE": 284.7, "PBEsol": 284.82}, "shifts": [{"from": "free acetone's C bonded to O and 2 C", "eV": {"r²SCAN": -6.27, "RPBE": -6.17, "PBEsol": -5.98}, "initial-state_part_in_r²SCAN_eV": -2.64, "final-state_part_in_r²SCAN_eV": -3.63}], "in_r²SCAN": {"bader_charge_without_and_with_the_hole_e": [0.23, -0.58], "species'_gain_of_bader_electrons_with_the_hole": 0.6, "correction_for_the_hole's_images_already_included_eV": -0.04}}, {"line": "C 1s", "atom": "C3", "which_is": "C in acetone, bonded to 3 H and C", "atoms_like_it_with_itself": 2, "bond_lengths_ang": {"H": [1.09, 1.1, 1.1], "C": [1.52]}, "height_over_the_clean_face's_outermost_heavy_atom_ang": 2.9, "doubt": "With a hole in every cell the work function is under 2 eV, so the species probably draws too many electrons. In one such test, putting the holes twice as far apart cut those by 30%, and the line by 0.11 eV.", "binding_energy_eV": {"r²SCAN": 284.93, "RPBE": 284.9, "PBEsol": 284.82}, "shifts": [{"from": "free acetone's C bonded to 3 H and C", "eV": {"r²SCAN": -3.49, "RPBE": -3.54, "PBEsol": -3.41}, "initial-state_part_in_r²SCAN_eV": -1.19, "final-state_part_in_r²SCAN_eV": -2.3}], "in_r²SCAN": {"bader_charge_without_and_with_the_hole_e": [0.01, -1.08], "species'_gain_of_bader_electrons_with_the_hole": 0.48, "correction_for_the_hole's_images_already_included_eV": -0.08}}, {"line": "Ti 2p3/2", "atom": "Ti4", "which_is": "surface Ti bonded to 5 N, and to O of the species", "atoms_like_it_with_itself": 1, "bond_lengths_ang": {"N": [2.13, 2.13, 2.15, 2.16, 2.32], "species O": [1.83]}, "height_over_the_clean_face's_outermost_heavy_atom_ang": 0.2, "binding_energy_eV": {"r²SCAN": 455.52, "RPBE": 455.44, "PBEsol": 455.41}, "shifts": [{"from": "the substrate's own line", "eV": {"r²SCAN": 0.79, "RPBE": 0.68, "PBEsol": 0.65}, "initial-state_part_in_r²SCAN_eV": 0.62, "final-state_part_in_r²SCAN_eV": 0.17}], "in_r²SCAN": {"bader_charge_without_and_with_the_hole_e": [2.01, 1.66], "correction_for_the_hole's_images_already_included_eV": 0.0}}, {"line": "Ti 2p3/2", "atom": "Ti5", "which_is": "surface Ti bonded to 5 N, and to C of the species", "atoms_like_it_with_itself": 1, "bond_lengths_ang": {"N": [2.12, 2.12, 2.14, 2.14, 2.18], "species C": [2.26]}, "height_over_the_clean_face's_outermost_heavy_atom_ang": 0.0, "binding_energy_eV": {"r²SCAN": 454.97, "RPBE": 454.91, "PBEsol": 454.87}, "shifts": [{"from": "the substrate's own line", "eV": {"r²SCAN": 0.24, "RPBE": 0.15, "PBEsol": 0.11}, "initial-state_part_in_r²SCAN_eV": 0.18, "final-state_part_in_r²SCAN_eV": 0.06}], "in_r²SCAN": {"bader_charge_without_and_with_the_hole_e": [1.88, 1.51], "correction_for_the_hole's_images_already_included_eV": 0.0}}], "agreement_of_the_functionals": {"shifts_whose_sign_they_agree_on": 5, "shifts_whose_sign_they_disagree_on": 0, "their_mean_span": "0.19 eV, or 6% of the shifts' mean size"}, "clean_face's_top_atoms'_binding_energies_in_r²SCAN_eV": ["Ti bonded to 5 N, 0.2 Å deep: 454.80", "Ti bonded to 6 N, 2.2 Å deep: 454.55"], "structure": {"about": "In Å, with z along the outward normal. The atoms with lines are numbered, and the rest of the species and the slab's nearest atoms follow.", "cell_ang": [[10.77, 0.0, 0.0], [0.0, 10.77, 0.0], [0.0, 0.0, 21.0]], "atoms": ["O1 0.00 0.00 0.00", "C2 0.79 1.19 0.19", "C3 -0.04 2.19 0.98", "Ti4 -0.33 -0.49 -1.73", "Ti5 1.31 1.96 -1.88", "C 2.03 0.81 0.98", "H 2.68 1.67 1.14", "H 1.77 0.39 1.96", "H 2.61 0.03 0.46", "H -0.32 1.78 1.96", "H -0.98 2.42 0.46", "H 0.51 3.12 1.14", "N 0.89 4.04 -1.92", "N 3.38 2.38 -1.93", "N -2.41 -0.92 -1.94", "N 0.08 -2.58 -1.94", "N 1.77 -0.12 -2.06", "N -0.79 1.58 -2.06", "N 1.31 1.97 -4.06", "N -0.34 -0.51 -4.04", "Ti 3.81 0.31 -2.09", "Ti -1.18 3.64 -2.09", "Ti 2.97 4.45 -2.08", "Ti -1.99 -2.99 -2.08", "Ti -2.83 1.15 -2.10", "Ti 2.15 -2.17 -2.10", "Ti 1.70 -0.08 -4.10", "Ti -0.73 1.54 -4.10", "Ti 3.36 2.38 -4.09", "Ti 0.90 4.02 -4.09", "Ti -2.38 -0.92 -4.09", "Ti 0.07 -2.55 -4.09", "N -3.24 3.22 -1.94", "N 4.22 -1.76 -1.94"]}, "run_times": ["the ground state of a slab in VASP, in PBEsol and then RPBE and then r²SCAN (114 atoms): 2,667 s on 16 vCPUs (Intel Xeon).", "a core hole of a slab in VASP, in PBEsol and then RPBE and then r²SCAN, 5 runs (114 atoms): 2,685 to 3,995 s each on 16 vCPUs (AMD EPYC, Intel Xeon)."]}